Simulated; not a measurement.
{"formula": "Fe5O7", "space_group": "C2/m", "property": "surface energy and work function", "of": {"face": "(1 0 -1)", "terminations": ["FeO, with O at 0.14 Å beneath it as cut", "FeO, with FeO at 0.74 Å and O at 0.88 Å beneath it as cut"]}, "method": {"name": "r²SCAN on a slab", "program": "dft", "known_error": "In our r²SCAN tests on four faces of Fe and Ni, work functions were 0.25 to 1.0 eV too low, and Fe's mean surface energy matched measurement; other magnets' are untested."}, "notes": ["Those differ slightly, which adds to the error of any difference between the runs, and can by itself fail a check.", "The slab was started in the crystal's magnetic order, and no other was tried at the face.", "The surface stress is rough: in our test on one face of a metal, it went from 0.8 to 1.9 N/m with the mesh and the thickness.", "The moments are sizes, for each element's outermost atoms, however deep those lie. Each is within a sphere whose radius is about 0.4 of its atom's shortest bond, so a change in that bond at the face changes the value by that alone.", "The cut breaks 28.8 Fe–O (2.01 to 2.20 Å) bonds per nm², for the two new faces together.", "The slab's two sides differ, so its energy and stress are their means, and any pair of numbers is in the order of the terminations.", "The slab's atoms weren't shaken in DFT, so any distortion that orders the orbitals at the face may have been missed. In our tests with a U on six faces whose ions have a choice of orbitals, shaking lowered two surface energies, by 12 and 23%.", "The slab is bare and stoichiometric. A learned potential (PET-OMat) chose its cut and starting positions, from which r²SCAN relaxed it, with its middle held. A reconstruction may have been missed, and no other thickness was tried.", "The remaining notes are on the crystal's structure and ground state.", "A non-collinear magnetic order, of which none was calculated, may be lower.", "Without a U, r²SCAN can turn an insulating oxide or halide with moments into a metal.", "r²SCAN can give a metal moments that are too large, or that the real one lacks, and can choose the wrong order."], "caution": "Some of these results are doubtful; see the notes after them.", "values": {"mean_surface_energy_J_per_m2": 1.31, "work_function_eV": [5.78, 5.25], "mean_tensile_surface_stress_averaged_over_directions_N_per_m": -0.7, "outer_atoms_move_out_from_slab_middle_A": [{"O": 0.57, "Fe": -0.18}, {"Fe": -0.69, "O": -0.17}], "moment_within_spheres_of_topmost_atoms_μB": [{"Fe": 3.41}, {"Fe": 3.07}], "their_moment_within_spheres_in_the_crystal_μB": [{"Fe": 3.77}, {"Fe": 3.67}]}, "structure": {"cell": {"a": 9.689, "b": 2.797, "c": 8.736, "beta": 105.69}, "sites": [["Fe", "2a", 0, 0, 0], ["Fe", "4i", 0.1068, 0, 0.4128], ["Fe", "4i", 0.2999, 0, 0.1951], ["O", "2d", 0, 0.5, 0.5], ["O", "4i", 0.0467, 0, 0.7888], ["O", "4i", 0.259, 0, 0.6393], ["O", "4i", 0.3431, 0, 0.9407]], "relaxed_in": "r²SCAN", "starting_structure": "a calculated one from the Materials Project", "slab": {"atoms": 72, "thickness_A": 11.0, "surface_cell": {"a": 2.8, "b": 22.31, "gamma": 90.0}}}, "ground_state": {"method": "r²SCAN", "program": "dft", "energy_above_hull_meV_per_atom": 131, "magnetic_order": "antiferromagnetic", "kind_of_order_is_decided_in_this_method": false}, "notes_on_the_results": {"notes": ["Relaxing forms new Fe–O bonds of 1.86 Å in place of severed ones.", "It moves O atoms by up to 1.1 Å, so the values are of a face that has rearranged, and may no longer end as it was cut.", "Relaxed in a learned potential, the crystal itself gains a little by distorting, which may have lowered this surface energy by up to 0.09 J/m².", "In r²SCAN+U (U = 2.5 eV on Fe) the crystal has a gap of 0.45 eV. Here it's relaxed and cut without the U, which our slabs keep only for closed shells, or for magnets with a clear gap. The slab's d or f electrons may still have settled in other orbitals than the crystal's, which isn't checked directly.", "Another cut of this face gives 1.4 J/m², as the mean of its two sides.", "The remaining notes are on the crystal's structure and ground state.", "The magnetic order is undecided, since the lowest states are too close to rank with confidence."]}, "run_times": {"this_property": ["The learned potential PET-OMat, first guess at the structure, which DFT may not use (24 atoms): 10 s on 4 vCPUs (AMD EPYC).", "The learned potential PET-OMat, screening and relaxations of candidate slabs, 5 runs: from 2.7 min (at most 96 atoms, 1 face) to 8.9 min (at most 96 atoms, 10 faces) on 16 vCPUs (AMD EPYC), summing to 22 min.", "r²SCAN relaxation in a fixed cell, 4 runs (26 k-points, spin-polarised, cell with vacuum): from 4.4 min (96 atoms, 8 steps) to 13 min (72 atoms, 11 steps) on 16 vCPUs (AMD EPYC), summing to 31 min.", "r²SCAN single point, 7 runs (spin-polarised): from 84 s (24 atoms, 960 k-points) to 6.2 min (72 atoms, 60 k-points, cell with vacuum) on 16 vCPUs (AMD EPYC), summing to 22 min.", "r²SCAN relaxation in a fixed cell (72 atoms, 26 k-points, spin-polarised, cell with vacuum, 11 steps): 2.6 h on 16 vCPUs (AMD EPYC).", "r²SCAN single point (72 atoms, 60 k-points, spin-polarised, cell with vacuum): 65 min on 16 vCPUs (AMD EPYC).", "Together these used 78 vCPU-hours.", "These runs were for 5 cuts of its faces together."]}}